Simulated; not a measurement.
{"title": "Later ligand exchange, on amorphous SiO₂ with 4.1 OH per nm²: first Mg(EtCp)₂ binds at O–H and loses EtCp as EtCpH; and in this step the grafted group loses EtCp as EtCpH to another O–H", "sort": "later ligand exchange", "process": "Steps of this sort occur in a precursor's half-cycle of atomic layer deposition. These molecules and this surface are one of many combinations that were calculated for comparison, and need not be a working process.", "equation": "O–H* + O–Mg(EtCp)* → (O)₂Mg* + EtCpH", "notation": "A star marks what is bound to the surface. The atoms before a grafted atom count the surface's hydrogens that its ligands have taken, and it may be bonded to more. EtCp is ethylcyclopentadienyl.", "surface": "amorphous SiO₂ with 4.1 OH per nm², carrying the product of O–H* + Mg(EtCp)₂ → O–Mg(EtCp)* + EtCpH. Its Mg atom is bonded to one O and one OH of the face's own", "molecules": ["Mg(EtCp)₂, bis(ethylcyclopentadienyl)magnesium", "EtCpH, 1-ethylcyclopentadiene"], "series": [{"series": "on several surfaces: first Mg(EtCp)₂ binds at X–H and loses EtCp as EtCpH; and in this step the grafted group loses EtCp as EtCpH to another X–H", "what_changes": "the surface", "here": "amorphous SiO₂ with 4.1 OH per nm²"}, {"series": "on amorphous SiO₂ with 4.1 OH per nm²: first M(EtCp)₂ binds at O–H and loses EtCp as EtCpH; and in this step the grafted group loses EtCp as EtCpH to another O–H", "what_changes": "the central atom M", "here": "Mg"}, {"series": "on amorphous SiO₂ with 4.1 OH per nm²: first MgL₂ binds at O–H and loses L as HL; and in this step the grafted group loses L as HL to another O–H", "what_changes": "the ligand L", "here": "EtCp"}], "method": {"slab": "The slab was cut from a glass that the learned potential PET-MAD-S 1.6 quenched from the melt, and that r²SCAN+rVV10 relaxed to zero stress. Its lower part is held, and the cut bonds there are capped with H or OH. That potential chose which silanols to condense, and annealed the top, and r²SCAN+rVV10 then chose among several forms. This is one patch of 1.5 nm² of one glass, whose sites differ from each other and from other patches'. It has strained small rings, and hollows about 5 Å deep. The first exchange was kept to silanols with another Si's within 3.2 Å, so that a second is in reach. For this record DFT relaxed all but the 34 held atoms of the slab's 117 (MgSi₂₉C₇H₂₀O₆₀), in a periodic cell of 12.05 by 12.04 Å at 91° (1.45 nm²) that is 27.5 Å high. Any DFT that went into making the slab beforehand, as for its lattice constants, was done in our DFT code, another plane-wave PAW code.", "dft": "Plane-wave PAW DFT in VASP 6.6.1, with a cutoff of 500 eV, the Γ point alone, Gaussian smearing of 0.01 eV and a dipole correction. Each gas is one molecule in a box, at the same cutoff. The PAW datasets are VASP's C_GW_new, H_GW, Mg, O_GW_new and Si, whose projectors are applied in real space on slabs. Structures were converged on r²SCAN+rVV10's own forces, to 0.03 eV/Å unless a doubt says otherwise, by our optimiser, in which a learned potential only chooses the next point. Each energy is then a single point from a fresh start, with its total moment held at a whole number. Where a closed shell on a slab had orbitals that polarise easily, or a narrow gap, a start with opposed moments was tried too, and a triplet if that won, if the gap was narrow or, in r²SCAN+rVV10, if one atom had filled and empty levels close together. A molecule with a small gap was tried at other total moments. Other methods began from r²SCAN+rVV10's moments, and on a slab kept an open shell's total. The lowest state is given, and that search can miss a lower one. The values in HSE06-D3(BJ), rev-vdW-DF2 and RPBE are such single points on r²SCAN+rVV10's structures, and not those methods' own minima or saddles. RPBE has no dispersion term, so can put a state that dispersion binds, as it does a large adsorbed molecule, far too high. The values on a finer k-mesh are single points on the same structures. Short launches in RPBE start each run, seed its spins, and print the charges of r²SCAN+rVV10's orbitals, which they then hold still. Their energies and forces, of which VASP can warn, aren't used.", "search": "Paths were searched with the potential PET-MAD (PET-MAD-S 1.6, learned from r²SCAN without spin), with D3(BJ) added. From 6 choices of reacting atoms it relaxed 224 poses with the bonds half made, tried to climb from 32 of them to saddles, and drove the bonds from 20 other starts, and found 48 paths, repeats included. The choices were of these sorts: at an OH bonded to one Mg and one Si, with that group's own hydrogen; at an OH bonded to one Si, with that group's own hydrogen; at an OH bonded to one Mg and one Si, with the proton of a neighbour, an OH bonded to one Si. A second learned potential made 192 further searches for saddles. 10 of the lowest paths were then tried in DFT. The record gives one that runs downhill from the gas if there is one, and otherwise the lowest, preferring those without side reactions. Each saddle has a negative curvature in DFT, and was followed down on both sides. A lower path, or another reaction altogether, may exist.", "clusters": "A value “on a cluster” is the slab's in HSE06-D3(BJ), plus the named method's less HSE06-D3(BJ)'s on C7H14MgO3Si, which is cut from each structure around the reacting atoms, with H on its 3 cut bonds. A gas is its own cluster. Those runs are PySCF's, all-electron and scalar-relativistic (X2C), with density fitting and no counterpoise correction. The functionals are in x2c-TZVPPall with added diffuse functions, and the VV10 and rVV10 terms are evaluated on densities that were converged without them. Whatever the cluster leaves out, such as most of a molecule's binding by dispersion, stays the hybrid's. As a test of the cut, the change from r²SCAN+rVV10 to HSE06-D3(BJ) in the barrier differs by 0.01 eV between cluster and slab, or 2% of that value. In six other cases, ωB97M-V's values on a cluster lay a mean 0.07 eV (6%) from its values on the whole slab in our DFT code, mostly binding more, and 0.19 eV (25%) for one adsorption.", "zero_point_terms": "They are harmonic, from the vibrations of 18 atoms at and around the reacting bonds, with all the others held. Each is for r²SCAN+rVV10's own states, and needn't suit a method whose value is between others. None is given for a value whose free molecule isn't wholly among those atoms. DFT's are from central differences of 0.03 Å, which soften the turning of an X–H, so that a free H₂'s or HF's reads up to about 200i cm⁻¹. "}, "known_errors": ["This sort of step missed our check against measurements. Against 4 measured apparent activation energies, of silanes with silica's OH and of water with Al–CH₃, with zero-point terms added, r²SCAN+rVV10 was off by 0.27 eV on average (31% of their mean size), and too low in 2. On the same structures the error was 0.26 eV (30%) in HSE06-D3(BJ), 0.28 eV (33%) in rev-vdW-DF2, 0.48 eV (56%) in RPBE. Of 5 differences over 0.3 eV between those cases, r²SCAN+rVV10 had the right sign in 3, and was off by 0.45 eV (55%) on average. One reference was measured in supercritical CO₂, and one is our slope through two measured rates. No barrier of a metal precursor, or on a nitride, was checked. As a rough test of energies, one molecule's ligand exchanges in r²SCAN+rVV10 released this share of a whole cycle's measured heat, which includes the film's condensation: 72% for Al₂O₃. These checks, and any counts of repeated searches, are from calculations in our DFT code, another code. On our DFT code's structures for 81 cases, VASP's barriers and energies differed from that code's by a mean 0.016 eV in r²SCAN+rVV10 (1.4% of their mean size), by 0.009 eV or less in HSE06-D3(BJ) and RPBE (under 1%), and by 0.031 eV in rev-vdW-DF2 (3%). In the 38 quickest of 64 cases that were repeated whole, r²SCAN+rVV10's values differed by a median 0.013 eV (1%). But three of those searches ended with another path or site, and had values up to fourfold, or 1.5 eV, apart.", "In 97 random steps of this kind, searched with one potential, a second search with twice the tries found a path more than 0.1 eV lower, or one with no barrier, in 16, where barriers averaged 0.9 eV. Three slower ones hadn't ended, and neither search can find a mechanism that wasn't among its routes.", "In our DFT code, a finer k-mesh moved barriers and reaction energies by under 0.01 eV on average (under 1%), and by 0.17 eV at most.", "Energies are electronic ones, extrapolated to no smearing, with no zero-point, thermal or entropy terms and no spin–orbit coupling. They hold for this slab and coverage, and the slab's size wasn't varied for this case."], "doubts": ["Some of these results are doubtful; see the notes after them."], "reacting_bonds": {"site_and_mechanism": "at an OH bonded to one Mg and one Si, with the proton of a neighbour, an OH bonded to one Si", "bonds_to_form": ["H95–C106"], "bonds_to_break": ["O94–H95"], "pairs_that_the_search_drew_together": ["H97–O94"], "bonds_free_to_break_or_stay": ["Mg101–C102", "Mg101–C103", "Mg101–C106", "Mg101–C107", "Mg101–C108", "O96–H97"]}, "outcome": "One saddle was found on the path. The path's largest rise is from the path's start to the products apart.", "values": [{"quantity": "barrier", "definition": "The energy of the saddle less that of the path's start. In HSE06-D3(BJ), RPBE and ωB97M-V on a cluster, another of the path's saddles or minima gives a larger value, which is the one given.", "eV": {"r²SCAN+rVV10": 0.59, "HSE06-D3(BJ)": 0.69, "rev-vdW-DF2": 0.49, "RPBE": 0.67, "ωB97M-V on a cluster": 0.82, "r²SCAN+rVV10 on a finer k-mesh": 0.59}, "agreement": "The slab's 3 methods with dispersion span 0.20 eV, or 34% of r²SCAN+rVV10's value.", "zero_point_term_to_add_eV": {"r²SCAN+rVV10": -0.12}}, {"quantity": "reverse barrier", "definition": "The energy of the saddle less that of the path's end.", "eV": {"r²SCAN+rVV10": 0.47, "HSE06-D3(BJ)": 0.54, "rev-vdW-DF2": 0.44, "RPBE": 0.35, "ωB97M-V on a cluster": 0.74, "r²SCAN+rVV10 on a finer k-mesh": 0.47}, "agreement": "The slab's 3 methods with dispersion span 0.10 eV, or 21% of r²SCAN+rVV10's value.", "zero_point_term_to_add_eV": {"r²SCAN+rVV10": -0.14}}, {"quantity": "largest rise", "definition": "Each method's own largest rise from one state to a later one, between the reactants and the products, among the states that it calculated. In r²SCAN+rVV10 it's from the path's start to the products apart.", "eV": {"r²SCAN+rVV10": 2.18, "HSE06-D3(BJ)": 2.24, "rev-vdW-DF2": 1.96, "RPBE": 0.98, "ωB97M-V on a cluster": 2.14, "r²SCAN+rVV10 on a finer k-mesh": 2.18}, "agreement": "The slab's 3 methods with dispersion span 0.28 eV, or 13% of r²SCAN+rVV10's value."}, {"quantity": "reaction energy", "definition": "The energy of the products apart less that of the surface before the step. It's negative where the step releases energy. The surface after was relaxed from this path's end, and may not be in its lowest form.", "eV": {"r²SCAN+rVV10": 2.14, "HSE06-D3(BJ)": 2.24, "rev-vdW-DF2": 1.96, "RPBE": 0.98, "ωB97M-V on a cluster": 2.14, "r²SCAN+rVV10 on a finer k-mesh": 2.14}, "agreement": "The slab's 3 methods with dispersion agree on the sign, and span 0.28 eV, or 13% of r²SCAN+rVV10's value. RPBE, without dispersion, has the same sign as r²SCAN+rVV10."}, {"quantity": "reaction energy to the lowest product found", "definition": "The same equation's energy, to the lowest product found, which DFT relaxed from a like state that this or another case had reached on the same face. This case's series take this value. In it O94 is bonded to H100 and Si72; O96 is bonded to H97, Si72 and Mg101; H97 is bonded to O96; Mg101 is bonded to O99, O98 and O96.", "eV": {"r²SCAN+rVV10": 0.91, "HSE06-D3(BJ)": 1.01, "rev-vdW-DF2": 0.78, "RPBE": -0.12, "r²SCAN+rVV10 on a finer k-mesh": 0.92}, "agreement": "The slab's 3 methods with dispersion agree on the sign, and span 0.23 eV, or 25% of r²SCAN+rVV10's value. RPBE, without dispersion, has the opposite sign to r²SCAN+rVV10."}, {"quantity": "reaction energy before anything leaves", "definition": "The energy of the path's end less that of the surface before the step.", "eV": {"r²SCAN+rVV10": 0.07, "HSE06-D3(BJ)": 0.15, "rev-vdW-DF2": 0.06, "RPBE": 0.32, "ωB97M-V on a cluster": 0.08, "r²SCAN+rVV10 on a finer k-mesh": 0.08}, "agreement": "The slab's 3 methods with dispersion agree on the sign, and span 0.09 eV. RPBE, without dispersion, has the same sign as r²SCAN+rVV10.", "zero_point_term_to_add_eV": {"r²SCAN+rVV10": 0.02}}, {"quantity": "desorption energy of what leaves", "definition": "The energy of the products apart less that of the path's end. It includes the surface's relaxation afterwards, and no barrier to it was searched for.", "eV": {"r²SCAN+rVV10": 2.06, "HSE06-D3(BJ)": 2.09, "rev-vdW-DF2": 1.91, "RPBE": 0.66, "ωB97M-V on a cluster": 2.06, "r²SCAN+rVV10 on a finer k-mesh": 2.06}, "agreement": "The slab's 3 methods with dispersion agree on the sign, and span 0.18 eV, or 9% of r²SCAN+rVV10's value. RPBE, without dispersion, has the same sign as r²SCAN+rVV10."}], "rate_constants": {"about": "log₁₀ of rates in s⁻¹ over one saddle at one site, by harmonic transition-state theory. Each takes its method's energies, and r²SCAN+rVV10's quantum vibrations of the atoms that the zero-point terms cover, with those under 50 cm⁻¹ raised to that. The spread is that of the methods with dispersion. It isn't the whole error, since tunnelling, other paths, anharmonic motion and the other atoms' entropy are left out. None is given where a barrier is too low for the theory, or from a molecule that the method binds by under 3kT. They haven't been checked against measurements, and aren't rates of growth or etching.", "tables": [{"of": "From the path's start over the saddle. In RPBE and ωB97M-V on a cluster another saddle or minimum gives a larger rise, so there the step is probably slower. The products lie above this saddle, so the whole step can be far slower.", "rates": [{"celsius": 100, "log10_per_second": {"r²SCAN+rVV10": 6.2, "HSE06-D3(BJ)": 5.2, "rev-vdW-DF2": 7.5, "RPBE": 6.8, "ωB97M-V on a cluster": 3.9}, "spread_in_decades": 3.6}, {"celsius": 200, "log10_per_second": {"r²SCAN+rVV10": 7.6, "HSE06-D3(BJ)": 6.8, "rev-vdW-DF2": 8.6, "RPBE": 8.1, "ωB97M-V on a cluster": 5.7}, "spread_in_decades": 2.9}, {"celsius": 300, "log10_per_second": {"r²SCAN+rVV10": 8.5, "HSE06-D3(BJ)": 7.8, "rev-vdW-DF2": 9.4, "RPBE": 8.9, "ωB97M-V on a cluster": 7.0}, "spread_in_decades": 2.4}, {"celsius": 400, "log10_per_second": {"r²SCAN+rVV10": 9.1, "HSE06-D3(BJ)": 8.6, "rev-vdW-DF2": 9.9, "RPBE": 9.5, "ωB97M-V on a cluster": 7.8}, "spread_in_decades": 2.1}]}, {"of": "Backwards from the path's end over the saddle. The molecule can desorb instead, so this doesn't rank gases by how readily they react.", "rates": [{"celsius": 100, "log10_per_second": {"r²SCAN+rVV10": 8.0, "HSE06-D3(BJ)": 7.2, "rev-vdW-DF2": 8.4, "RPBE": 9.6, "ωB97M-V on a cluster": 4.4}, "spread_in_decades": 4.0}, {"celsius": 200, "log10_per_second": {"r²SCAN+rVV10": 9.0, "HSE06-D3(BJ)": 8.3, "rev-vdW-DF2": 9.3, "RPBE": 10.3, "ωB97M-V on a cluster": 6.1}, "spread_in_decades": 3.2}, {"celsius": 300, "log10_per_second": {"r²SCAN+rVV10": 9.6, "HSE06-D3(BJ)": 9.1, "rev-vdW-DF2": 9.9, "RPBE": 10.7, "ωB97M-V on a cluster": 7.3}, "spread_in_decades": 2.6}, {"celsius": 400, "log10_per_second": {"r²SCAN+rVV10": 10.1, "HSE06-D3(BJ)": 9.7, "rev-vdW-DF2": 10.4, "RPBE": 11.0, "ωB97M-V on a cluster": 8.1}, "spread_in_decades": 2.3}]}]}, "notes": ["HSE06-D3(BJ)'s exact exchange is on VASP's coarser grid (PRECFOCK = Fast). "], "states": {"about": "All of these are r²SCAN+rVV10's, unless a key names another method. An atom's number is its place in the cell, and a bonded neighbour is any atom within about 1.3 times the sum of the covalent radii, which at a saddle can be a mere contact. Energies count from the surface before the step, with any arriving gas far away. An imaginary wavenumber is from DFT's curvature along a direction that the optimiser's model gave, so its size is roughly a lower limit. Stiff vibrations are the harmonic ones above 1300 cm⁻¹, of the atoms around the reacting bonds alone. A slab's gap and edges are those of the whole thin slab at its k-points, surface states and underside included, so they aren't the material's own. Where a molecule has no bound empty level, its LUMO is a state of its box. The dipole is the whole cell's, and is positive where its positive end is on top. Bader's charges are from VASP's smooth valence density, in basins that critic2 found, and in tests lay up to 0.23 e from those of our DFT code (about 6% of Si's, and 10% of H's). Bader's charges are left out where their basins were doubtful, and on a slab with covalent bonds between like atoms, where their signs can mislead. Hirshfeld's are on another scale, and are usually several times smaller. ", "in_order": [{"state": "the surface before the step", "is": "a minimum", "energy_eV": 0.0, "lengths_Å": {"H95–C106": 5.95, "O94–H95": 0.97, "H97–O94": 3.43, "Mg101–C102": 2.32, "Mg101–C103": 2.35, "Mg101–C106": 2.32, "Mg101–C107": 2.3, "Mg101–C108": 2.31, "O96–H97": 0.98}, "bonded_neighbours_Å": {"O94": "H95 0.97, Si72 1.59", "H95": "O94 0.97", "O96": "H97 0.98, Si72 1.64, Mg101 2.03", "H97": "O96 0.98", "Mg101": "O98 1.93, O96 2.03, C107 2.30, C108 2.31, C102 2.32, C106 2.32, C103 2.35", "C102": "H109 1.08, C108 1.42, C103 1.42, Mg101 2.32", "C103": "C106 1.42, C102 1.42, C104 1.50, Mg101 2.35", "C106": "H115 1.08, C103 1.42, C107 1.43, Mg101 2.32", "C107": "H116 1.08, C108 1.41, C106 1.43, Mg101 2.30", "C108": "H117 1.08, C107 1.41, C102 1.42, Mg101 2.31"}, "bader_charges_e": {"O94": -1.52, "H95": 0.72, "O96": -1.54, "H97": 0.71, "Mg101": 1.67, "C102": -0.23, "C103": -0.17, "C106": -0.25, "C107": -0.12, "C108": -0.22}, "hirshfeld_charges_e": {"O94": -0.29, "H95": 0.12, "O96": -0.25, "H97": 0.15, "Mg101": 0.53, "C102": -0.1, "C103": -0.04, "C106": -0.1, "C107": -0.1, "C108": -0.09}, "gap_eV": {"r²SCAN+rVV10": 3.78, "HSE06-D3(BJ)": 4.43}, "band_edges_from_the_vacuum_eV": {"r²SCAN+rVV10": {"highest_filled": -5.59, "lowest_empty": -1.81}, "HSE06-D3(BJ)": {"highest_filled": -6.03, "lowest_empty": -1.61}}, "dipole_e_Å": -0.38}, {"state": "the path's start", "is": "a minimum", "energy_eV": -0.04, "lengths_Å": {"H95–C106": 3.15, "O94–H95": 0.97, "H97–O94": 2.53, "Mg101–C102": 2.3, "Mg101–C103": 2.34, "Mg101–C106": 2.32, "Mg101–C107": 2.3, "Mg101–C108": 2.3, "O96–H97": 1.02}, "bonded_neighbours_Å": {"O94": "H95 0.97, Si72 1.67, Mg101 2.08", "H95": "O94 0.97", "O96": "H97 1.02, Si72 1.61", "H97": "O96 1.02", "Mg101": "O98 1.92, O94 2.08, C108 2.30, C102 2.30, C107 2.30, C106 2.32, C103 2.34", "C102": "H109 1.08, C108 1.42, C103 1.43, Mg101 2.30", "C103": "C106 1.42, C102 1.43, C104 1.50, Mg101 2.34", "C106": "H115 1.08, C107 1.42, C103 1.42, Mg101 2.32", "C107": "H116 1.08, C108 1.41, C106 1.42, Mg101 2.30", "C108": "H117 1.08, C107 1.41, C102 1.42, Mg101 2.30"}, "hirshfeld_charges_e": {"O94": -0.23, "H95": 0.17, "O96": -0.28, "H97": 0.1, "Mg101": 0.52, "C102": -0.1, "C103": -0.04, "C106": -0.1, "C107": -0.09, "C108": -0.09}, "gap_eV": {"r²SCAN+rVV10": 3.86, "HSE06-D3(BJ)": 4.5}, "dipole_e_Å": -0.27, "other_bonds_since_the_reactants": "O94–Mg101 formed, and O96–Mg101 parted"}, {"state": "the saddle", "is": "a saddle", "energy_eV": 0.55, "lengths_Å": {"H95–C106": 1.37, "O94–H95": 1.28, "H97–O94": 2.59, "Mg101–C102": 2.32, "Mg101–C103": 2.61, "Mg101–C106": 2.66, "Mg101–C107": 2.52, "Mg101–C108": 2.29, "O96–H97": 0.99}, "angles_deg": {"O94–H95–C106": 159, "Mg101–C106–H95": 53}, "imaginary_wavenumber_per_cm": 1074, "bonded_neighbours_Å": {"O94": "Si72 1.62, Mg101 1.94", "H95": "C106 1.37, Mg101 2.14", "O96": "H97 0.99, Si72 1.64", "H97": "O96 0.99", "Mg101": "O98 1.88, O94 1.94, H95 2.14, C108 2.29, C102 2.32, C107 2.52, C103 2.61, C106 2.66", "C102": "H109 1.08, C103 1.40, C108 1.45, Mg101 2.32", "C103": "C102 1.40, C106 1.45, C104 1.49, Mg101 2.61", "C106": "H115 1.09, H95 1.37, C103 1.45, C107 1.45, Mg101 2.66", "C107": "H116 1.08, C108 1.39, C106 1.45, Mg101 2.52", "C108": "H117 1.08, C107 1.39, C102 1.45, Mg101 2.29"}, "hirshfeld_charges_e": {"O94": -0.32, "H95": 0.08, "O96": -0.28, "H97": 0.1, "Mg101": 0.57, "C102": -0.08, "C103": 0.02, "C106": -0.09, "C107": -0.04, "C108": -0.07}, "gap_eV": {"r²SCAN+rVV10": 4.49, "HSE06-D3(BJ)": 5.25}, "dipole_e_Å": -0.06, "other_bonds_since_the_reactants": "O94–Mg101 formed, and O96–Mg101 parted"}, {"state": "the path's end", "is": "a minimum", "energy_eV": 0.07, "lengths_Å": {"H95–C106": 1.1, "O94–H95": 2.31, "H97–O94": 2.62, "Mg101–C102": 2.38, "Mg101–C103": 2.58, "Mg101–C106": 2.7, "Mg101–C107": 2.54, "Mg101–C108": 2.39, "O96–H97": 0.98}, "bonded_neighbours_Å": {"O94": "Si72 1.58, Mg101 1.86", "H95": "C106 1.10", "O96": "H97 0.98, Si72 1.66", "H97": "O96 0.98", "Mg101": "O94 1.86, O98 1.88, C102 2.38, C108 2.39, C107 2.54, C103 2.58, C106 2.70", "C102": "H109 1.08, C103 1.37, C108 1.47, Mg101 2.38", "C103": "C102 1.37, C104 1.49, C106 1.50, Mg101 2.58", "C106": "H95 1.10, H115 1.10, C107 1.49, C103 1.50, Mg101 2.70", "C107": "H116 1.08, C108 1.36, C106 1.49, Mg101 2.54", "C108": "H117 1.08, C107 1.36, C102 1.47, Mg101 2.39"}, "hirshfeld_charges_e": {"O94": -0.42, "H95": 0.06, "O96": -0.28, "H97": 0.11, "Mg101": 0.56, "C102": -0.05, "C103": 0.04, "C106": -0.07, "C107": -0.01, "C108": -0.04}, "gap_eV": {"r²SCAN+rVV10": 4.04, "HSE06-D3(BJ)": 4.91}, "dipole_e_Å": -0.03, "other_bonds_since_the_reactants": "O94–Mg101 formed, and O96–Mg101 parted"}, {"state": "the surface after the step", "is": "a minimum", "lengths_Å": {"H97–O94": 2.72, "O96–H97": 0.97}, "stiff_vibrations_per_cm": [3552], "bonded_neighbours_Å": {"O94": "Si72 1.59, Mg101 1.81", "O96": "H97 0.97, Si72 1.66", "H97": "O96 0.97", "Mg101": "O94 1.81, O98 1.83"}, "bader_charges_e": {"O94": -1.59, "O96": -1.49, "H97": 0.66, "Mg101": 1.7}, "hirshfeld_charges_e": {"O94": -0.45, "O96": -0.27, "H97": 0.11, "Mg101": 0.88}, "gap_eV": {"r²SCAN+rVV10": 4.73, "HSE06-D3(BJ)": 5.42}, "band_edges_from_the_vacuum_eV": {"r²SCAN+rVV10": {"highest_filled": -7.53, "lowest_empty": -2.81}, "HSE06-D3(BJ)": {"highest_filled": -8.45, "lowest_empty": -3.03}}, "dipole_e_Å": 0.02, "other_bonds_since_the_reactants": "O94–Mg101 formed, and O96–Mg101 parted"}, {"state": "the leaving gas", "is": "a molecule of C₇H₁₀", "lengths_Å": {"H95–C106": 1.1}, "bonded_neighbours_Å": {"H95": "C106 1.10", "C102": "H109 1.08, C103 1.35, C108 1.46", "C103": "C102 1.35, C104 1.49, C106 1.50", "C106": "H95 1.10, H115 1.10, C107 1.50, C103 1.50", "C107": "H116 1.08, C108 1.35, C106 1.50", "C108": "H117 1.08, C107 1.35, C102 1.46"}, "hirshfeld_charges_e": {"H95": 0.05, "C102": -0.07, "C103": 0.0, "C106": -0.07, "C107": -0.06, "C108": -0.06}, "homo_lumo_gap_eV": {"r²SCAN+rVV10": 3.96, "HSE06-D3(BJ)": 4.77}}]}, "structures": {"about": "Positions in Å of the reacting groups and the atoms that hold them, with the vacuum along +z. The slab is periodic in its plane, so two bonded atoms may be printed a cell apart. The minima and saddles are r²SCAN+rVV10's.", "the path's start": "Si72 8.57 5.79 14.55; O94 7.24 5.94 15.57; H95 6.74 6.77 15.53; O96 9.22 4.37 14.92; H97 8.58 3.79 15.46; O98 7.37 3.01 16.01; Mg101 6.00 4.35 16.07; C102 4.01 4.36 17.23; C103 4.04 5.56 16.45; C104 3.88 6.95 16.98; C105 4.94 7.95 16.53; C106 4.07 5.17 15.09; C107 4.04 3.75 15.02; C108 4.00 3.25 16.34; H109 3.94 4.32 18.31; H110 3.86 6.92 18.08; H111 2.90 7.33 16.68; H112 4.69 8.97 16.80; H113 5.91 7.73 16.99; H114 5.06 7.94 15.43; H115 4.07 5.84 14.24; H116 4.05 3.15 14.12; H117 4.00 2.20 16.63", "the saddle": "Si72 8.52 5.82 14.59; O94 7.26 5.98 15.59; H95 6.11 6.45 15.27; O96 9.23 4.37 14.89; H97 8.64 3.80 15.45; O98 7.27 2.95 16.05; Mg101 6.15 4.47 16.07; C102 3.95 4.96 16.64; C103 4.34 6.30 16.53; C104 4.35 7.34 17.60; C105 5.63 8.17 17.65; C106 4.74 6.53 15.15; C107 4.44 5.31 14.42; C108 3.99 4.36 15.32; H109 3.58 4.49 17.54; H110 4.15 6.87 18.57; H111 3.50 8.01 17.41; H112 5.55 8.94 18.42; H113 6.50 7.55 17.88; H114 5.82 8.67 16.70; H115 4.72 7.52 14.71; H116 4.59 5.17 13.36; H117 3.70 3.34 15.08", "the path's end": "Si72 8.51 5.82 14.63; O94 7.30 5.97 15.63; H95 5.31 6.61 14.65; O96 9.29 4.37 14.83; H97 8.76 3.80 15.43; O98 7.31 2.92 16.09; Mg101 6.27 4.49 16.06; C102 3.93 4.51 16.53; C103 4.09 5.84 16.29; C104 3.88 6.98 17.23; C105 5.00 8.03 17.19; C106 4.41 6.02 14.84; C107 4.45 4.64 14.29; C108 4.13 3.76 15.27; H109 3.62 4.06 17.47; H110 3.74 6.59 18.24; H111 2.93 7.46 16.95; H112 4.77 8.84 17.88; H113 5.96 7.60 17.46; H114 5.11 8.46 16.20; H115 3.59 6.58 14.36; H116 4.67 4.40 13.25; H117 4.05 2.68 15.18"}, "notes_on_the_results": {"doubts": ["This path's product lies 1.2 eV above the lowest that was found in r²SCAN+rVV10, so the rise to it is this path's alone, and the step's may be far lower."]}, "run_times": ["search for the lowest product with the learned potential PET-MAD and D3(BJ), 2 runs (117 to 134 atoms): 491 to 964 s each on 16 vCPUs (AMD EPYC).", "first guesses at the step's saddles with the learned potential PET-MAD and D3(BJ), 2 runs (117 to 134 atoms): 559 to 595 s each on 16 vCPUs (AMD EPYC, Intel Xeon).", "relaxations with a learned potential, and not DFT, 2 runs (100 to 117 atoms): 15 to 52 s each on one shared H100.", "checks of the proposed structures with the learned potential PET-MAD and D3(BJ), 3 runs (117 to 134 atoms): 148 to 310 s each on 8 vCPUs (AMD EPYC, Intel Xeon).", "search for the step's paths with the learned potential PET-MAD and D3(BJ) (117 atoms): 6,166 s on 16 vCPUs (AMD EPYC).", "searches for saddles and their ends with a learned potential, and not DFT, 3 runs (117 atoms): 24 to 88 s each on one shared H100.", "single points of a molecule or a capped cluster in HSE06-D3(BJ), ωB97M-V, r²SCAN+rVV10, in a triple-zeta basis, in PySCF, 4 runs (26 atoms): 164 to 176 s each on 16 vCPUs (AMD EPYC, Intel Xeon).", "single points of a molecule or a capped cluster in HSE06-D3(BJ), ωB97M-V, r²SCAN+rVV10, in a triple-zeta basis, in PySCF, 2 runs (9 to 17 atoms): 39 to 75 s each on 8 vCPUs (AMD EPYC)."]}